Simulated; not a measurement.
{"formula": "NaLiBa2Cl6", "space_group": "P2_1/c", "property": "spin–orbit splittings at the band edges", "method": {"name": "r²SCAN with spin–orbit coupling", "program": "dft", "known_error": "In our tests on 11 semiconductors with no atom heavier than tellurium, r²SCAN's split-off energies were typically 5% under the measured ones (in Carrier and Wei, arXiv:cond-mat/0403409), while its gaps are usually too narrow, and its spin splittings have had only one test against measurement (Sakano et al., arXiv:1205.3005)."}, "notes": ["The bands, and so the gap, were made self-consistent with spin–orbit coupling, with no atom moved.", "The crystal has an inversion, which with time reversal keeps every level twofold, so no band's spins are split.", "Coordinates of k are in the reciprocal axes of the conventional cell.", "The remaining notes are on the crystal's structure and ground state.", "The gap of a halide in r²SCAN+rVV10 is typically 25 to 35% too narrow, by our tests."], "caution": "Some of these results are doubtful; see the notes after them.", "values": {"r²SCAN_gap_without_the_coupling_eV": 6.4, "r²SCAN_gap_with_the_coupling_eV": 6.38, "valence_top_at": "Γ", "conduction_bottom_at": "near k = (0.33, 0, −0.42)", "valence_spin_splitting_meV": 0, "valence_spin_splitting_coefficient_α_eV_Å": 0, "conduction_spin_splitting_meV": 0, "conduction_spin_splitting_coefficient_α_eV_Å": 0}, "structure": {"cell": {"a": 6.729, "b": 7.693, "c": 11.922, "beta": 124.36}, "sites": [["Na", "2a", 0, 0, 0], ["Li", "2d", 0.5, 0, 0.5], ["Ba", "4e", 0.2839, 0.0982, 0.75], ["Cl", "4e", 0.1665, 0.0187, 0.2607], ["Cl", "4e", 0.2304, 0.6818, 0.0481], ["Cl", "4e", 0.3805, 0.1926, 0.0507]], "relaxed_in": "r²SCAN+rVV10", "starting_structure": "a calculated one from the Alexandria database"}, "ground_state": {"method": "r²SCAN+rVV10", "program": "dft", "energy_above_hull_meV_per_atom": 20, "magnetic_order": "none"}, "notes_on_the_results": {"notes": ["Without the coupling, the valence edge at Γ has three levels within 128 meV. With it, the second pair of levels there lies 92 meV lower than the first, and the third 164 meV lower. The closest fit to one threefold level has a split-off energy of 83 meV. That doesn't count as a value, since without the coupling another level lies only 42 meV beyond them, and may be among those pairs.", "Without the coupling, the conduction edge isn't a threefold level that lies clear of the other bands, so it gets no split-off energy."]}, "run_times": {"this_property": ["r²SCAN single point (20 atoms, 24 k-points): 16 s on 4 vCPUs (Intel Xeon).", "r²SCAN single point (20 atoms, 72 k-points): 11 s on 16 vCPUs (Intel Xeon).", "r²SCAN single point with band energies, 2 runs (20 atoms, 24 k-points): 10 s (bands at 15 k-points) and 28 s (bands at 70 k-points) on 16 vCPUs (Intel Xeon).", "r²SCAN+SOC single point with band energies (20 atoms, 24 k-points, with a search for the band edges over many further k-points): 37 s on 16 vCPUs (Intel Xeon).", "Together these used 24 vCPU-minutes."]}}